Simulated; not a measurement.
{"formula": "Pd2Ag3Au4", "space_group": "C2/m", "property": "Bader charges", "method": {"name": "r²SCAN, with Bader's analysis of the density", "program": "our DFT code", "known_error": "In our tests on over 100 crystals, our DFT code's and VASP's mean charges of an element differed by 0.01 e in the median, and by about 0.3 e at most, in perchlorates, where our DFT code's match a calculation with all the electrons."}, "notes": ["Sites are numbered by element in the order of the structure's list, and are given only where an element's atoms differ by 0.05 e or more.", "A Bader charge is not an oxidation state: in a salt it's usually smaller, and in an alloy it also counts how the atoms share the space.", "Our own script averages the atoms' charges, and gives any maximum of the density on a bond between two like atoms of a non-metal or metalloid to those atoms.", "Electrons between the atoms, as in an electride, count as an atom's unless the density has a maximum there.", "The values leave out spin–orbit coupling."], "values": {"mean_charges_e": {"Pd": -0.02, "Ag": 0.23, "Au": -0.17}, "charges_of_unlike_sites_e": {"Ag1": 0.27, "Ag2": 0.22}, "mean_basin_volumes_Å3": {"Pd": 16.0, "Ag": 15.3, "Au": 18.3}}, "structure": {"cell": {"a": 9.04, "b": 4.063, "c": 8.649, "beta": 108.02}, "sites": [["Pd", "4i", 0.3329, 0, 0.7781], ["Ag", "2a", 0, 0, 0], ["Ag", "4i", 0.3322, 0, 0.4442], ["Au", "4i", 0.0004, 0, 0.3319], ["Au", "4i", 0.3332, 0, 0.1116]], "relaxed_in": "r²SCAN", "starting_structure": "a calculated one from the Alexandria database"}, "ground_state": {"method": "r²SCAN", "program": "our DFT code", "energy_above_hull_meV_per_atom": 2, "magnetic_order": "none"}, "run_times": {"this_property": ["Our DFT code, r²SCAN single point with Bader charges (9 atoms, 576 k-points): 7 s on 16 vCPUs (AMD EPYC)."]}}